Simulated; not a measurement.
{"formula": "Sc3CoGa2", "space_group": "Pnma", "property": "Bader charges", "method": {"name": "r²SCAN, with Bader's analysis of the density", "program": "our DFT code", "known_error": "In our tests on over 100 crystals, our DFT code's and VASP's mean charges of an element differed by 0.01 e in the median, and by about 0.3 e at most, in perchlorates, where our DFT code's match a calculation with all the electrons."}, "notes": ["Sites are numbered by element in the order of the structure's list, and are given only where an element's atoms differ by 0.05 e or more.", "A Bader charge is not an oxidation state: in a salt it's usually smaller, and in an alloy it also counts how the atoms share the space.", "Our own script averages the atoms' charges, and gives any maximum of the density on a bond between two like atoms of a non-metal or metalloid to those atoms.", "Electrons between the atoms, as in an electride, count as an atom's unless the density has a maximum there.", "The remaining notes are on the crystal's structure and ground state.", "r²SCAN puts the magnetic metals Cr, Fe and Co too low in energy beside many of their compounds, so one that has been made can seem unstable, most of all where that element is among its competing phases.", "r²SCAN can give a metal moments that are too large, or that the real one lacks, and can choose the wrong order."], "values": {"mean_charges_e": {"Sc": 1.44, "Co": -1.23, "Ga": -1.55}, "charges_of_unlike_sites_e": {"Sc1": 1.48, "Sc2": 1.43, "Sc3": 1.42, "Ga1": -1.82, "Ga2": -1.27}, "mean_basin_volumes_Å3": {"Sc": 12.6, "Co": 19.6, "Ga": 27.2}}, "structure": {"cell": {"a": 10.999, "b": 4.172, "c": 9.75}, "sites": [["Sc", "4c", 0.0481, 0.25, 0.1353], ["Sc", "4c", 0.2328, 0.25, 0.8101], ["Sc", "4c", 0.3671, 0.25, 0.0797], ["Co", "4c", 0.1196, 0.25, 0.3927], ["Ga", "4c", 0.314, 0.25, 0.5084], ["Ga", "4c", 0.4904, 0.25, 0.8281]], "relaxed_in": "r²SCAN", "starting_structure": "a calculated one from the Alexandria database"}, "ground_state": {"method": "r²SCAN", "program": "our DFT code", "energy_above_hull_meV_per_atom": 68, "magnetic_order": "antiferromagnetic"}, "run_times": {"this_property": ["Our DFT code, r²SCAN single point with Bader charges (24 atoms, 216 k-points, spin-polarised): 6.8 min on 16 vCPUs (Intel Xeon)."]}}